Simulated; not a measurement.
{"property": "core-level binding energies and their shifts (XPS)", "surface": "bare NiAl(110)", "species": "Si2Cl6 (hexachlorodisilane), after a reaction on the surface. It is split into Cl5Si2 (bonded to the surface's Ni) and Cl (bonded to the surface's Al and Ni). Within the adsorbate 1 Si–Cl bond opened.", "structure_from": "r²SCAN+rVV10 in our DFT code relaxed it, after a search with a learned potential. That search was for the whole adsorbate and met this product on the way, so other products may lie lower, and the barrier to it wasn't calculated. In that functional it lies at -1.82 eV from the clean slab and the free adsorbate.", "series": ["Core levels of the products of the adsorption of Si2Cl6 on bare silicides and aluminides, changing the compound"], "slab": "The slab was cut from the bulk crystal, with 4 atomic layers. The lowest 2 are held at the bulk's places. Here its cell has 32 Ni, 32 Al, 2 Si and 6 Cl in all, on 0.92 nm², which makes 1.08 of the added species per nm².", "definition": "A binding energy is the energy that takes one electron out of that atom's core shell, with the other electrons relaxed and the nuclei held, as in the main line of an X-ray photoelectron spectrum (XPS). It counts from the Fermi level. For a shift from a gas, the clean face's work function is added. A shift is this line less the other, so that a positive one is a higher binding energy. Its initial-state part is the change in the depth of the shell's Kohn–Sham level without a hole, and its final-state part is the rest, which is negative where the hole is better screened. Satellites, multiplets and vibrations are left out.", "method": "Plane-wave PAW DFT in VASP 6.6.1, in r²SCAN, RPBE and PBEsol, all on that one structure, with a cutoff of 450 eV, real-space projectors, Gaussian smearing of 0.15 eV, a Γ-centred 3×3 mesh, and the Coulomb kernel cut off across the vacuum. The PAW files are Ni, Al_GW, Si_GW and Cl_GW. Each energy is the difference of two self-consistent total energies, with and without the hole (ΔSCF). The hole is spherical and has no spin, and the rest of the core is frozen. The runs have no spin. The electron goes to the Fermi level. Our own classical correction, for a charge and its mirror image with the calculated dipole, takes out the repulsion of the hole's periodic images. Charges are Bader's, from critic2, and count the hole's own. They're only a rough guide to a shift, since a hole makes its atom's basin swell, and the border between two atoms of one element moves easily. So a species' gain of Bader electrons overstates what the hole draws from the slab, most of all where its atom is bonded to the surface. A bond here is a distance within about 0.4 Å of the sum of two covalent radii.", "scale": "The calculation gives only differences, so each functional is made to match one measured line of each element, which no shift depends on: Si 2p3/2 at 107.1 eV in SiH4 gas (our estimate from the 107.3 eV that Ozaki et al., 2016 give for Si 2p, which we take for the doublet's centre); Cl 2p3/2 at 207.39 eV in HCl gas (as given by Beach, 1985); Ni 2p3/2 at 852.8 eV from the Fermi level in NiAl (as given by Hsu et al., 1988); Al 2p3/2 at 72.7 eV from the Fermi level in aluminium (as given by Preobrajenski et al., 2021).", "known_errors": "Our lab check was on faces of metals, clean and with atoms or small molecules. r²SCAN missed 19 measured shifts of the substrate's own top atoms by 0.07 eV on average, or 20% of their mean size (RPBE by 0.06 eV and PBEsol by 0.06 eV), and by 0.1 at most, and had the right sign in 15 of the 15 of 0.2 eV or more. It missed 34 binding energies by 0.20 eV on average, or 0.05% (RPBE by 0.26 eV and PBEsol by 0.27 eV), and by 0.7 at most. In a change of those from one species or surface to another it missed by 0.29 eV, or 23% of the changes' mean size. That met our own marks. It had no case like this one, with such a species on this sort of substrate, so these values' errors may be larger. The scale of Al is set in a metallic crystal, and carries over to other materials less well. On such scales r²SCAN's binding energies of gases were off from measurements by -0.1 to +0.1 eV for Sn, -1.2 to -0.3 eV for Ti, -1.1 to -0.3 eV for Cr, +0.3 to +0.4 eV for Fe and +0.2 to +0.9 eV for Co (at most 0.3%), and no other element was tested. A distance between such a line and another element's has that error too, and shifts between like compounds should be surer. On the molecules by which we chose the PAW files, r²SCAN's shifts differed on average from those of all-electron PySCF, whose whole core relaxes, by 0.18 eV for Si (7%; 6 molecules; 0.11 eV in the final-state part alone), 0.09 eV for Cl (3%; 7 molecules; 0.03 eV in the final-state part alone), 0.08 eV for Ni (8%; 3 molecules; 0.23 eV in the final-state part alone) and 0.15 eV for Al (6%; 6 molecules; 0.09 eV in the final-state part alone). In tests on Al, Cu or Ru, a line moved by 0.02 eV on average and 0.07 at most with the holes twice as far apart, at the same coverage (6 holes, in PBEsol); by 0.01 eV on average and 0.02 at most with a finer k-mesh (6 holes, in PBEsol); by 0.04 eV on average and 0.14 at most with a cutoff of 600 eV and exact projectors (6 holes, in r²SCAN). At the top of a tall species the holes' distance moved one by 0.11 eV. No thicker slab of a metal was tested. No shift of a surface species from a free molecule was checked against measurements, and such a one also has the error of the face's vacuum level. The lines are for this coverage, and include the field of the species in the other cells. In three PBEsol tests outside metals, a quarter of the coverage moved a line by 0.14 to 0.37 eV, or 14 to 27% of the species' change to the vacuum level. A line also depends on its structure: bonds 0.02 Å shorter moved one molecule's Hf 4f by 0.22 eV.", "substrate": {"about": "Its own lines are of a hole in a supercell of 128 atoms of the bulk crystal, at the slab's calculated lattice. The scales' crystals have lattices of their own, so even a pure metal's line can differ a little from the one that sets its scale.", "binding_energy_eV": {"Ni 2p3/2": {"r²SCAN": 852.87, "RPBE": 852.87, "PBEsol": 852.87}, "Al 2p3/2": {"r²SCAN": 72.42, "RPBE": 72.48, "PBEsol": 72.46}}, "clean_face's_work_function_eV": {"r²SCAN": 4.83, "RPBE": 4.62, "PBEsol": 4.81}, "work_function_with_the_species_in_r²SCAN_eV": 5.08}, "lines": [{"line": "Si 2p3/2", "atom": "Si1", "which_is": "Si in Cl5Si2, bonded to 2 Cl and Si, and to Ni of the surface", "atoms_like_it_with_itself": 1, "bond_lengths_ang": {"Cl": [2.11, 2.18], "Si": [2.36], "surface Ni": [2.18]}, "height_over_the_clean_face's_outermost_heavy_atom_ang": 2.1, "binding_energy_eV": {"r²SCAN": 100.99, "RPBE": 100.96, "PBEsol": 101.01}, "shifts": [{"from": "free Si2Cl6's Si bonded to 3 Cl and Si", "eV": {"r²SCAN": -3.37, "RPBE": -3.38, "PBEsol": -3.23}, "initial-state_part_in_r²SCAN_eV": -0.85, "final-state_part_in_r²SCAN_eV": -2.52}], "in_r²SCAN": {"bader_charge_without_and_with_the_hole_e": [1.42, 0.37], "species'_gain_of_bader_electrons_with_the_hole": 1.08, "correction_for_the_hole's_images_already_included_eV": -0.02}}, {"line": "Cl 2p3/2", "atom": "Cl2", "which_is": "Cl, bonded to Al and 2 Ni of the surface", "atoms_like_it_with_itself": 1, "bond_lengths_ang": {"surface Al": [2.32], "surface Ni": [2.41, 2.46]}, "height_over_the_clean_face's_outermost_heavy_atom_ang": 1.7, "binding_energy_eV": {"r²SCAN": 198.92, "RPBE": 198.95, "PBEsol": 199.0}, "shifts": [{"from": "free Si2Cl6's Cl bonded to Si", "eV": {"r²SCAN": -2.71, "RPBE": -2.77, "PBEsol": -2.61}, "initial-state_part_in_r²SCAN_eV": 0.34, "final-state_part_in_r²SCAN_eV": -3.05}], "in_r²SCAN": {"bader_charge_without_and_with_the_hole_e": [-0.7, -0.13], "species'_gain_of_bader_electrons_with_the_hole": 0.5, "correction_for_the_hole's_images_already_included_eV": 0.0}}, {"line": "Si 2p3/2", "atom": "Si3", "which_is": "Si in Cl5Si2, bonded to 3 Cl and Si", "atoms_like_it_with_itself": 1, "bond_lengths_ang": {"Cl": [2.04, 2.05, 2.06], "Si": [2.36]}, "height_over_the_clean_face's_outermost_heavy_atom_ang": 3.7, "binding_energy_eV": {"r²SCAN": 102.23, "RPBE": 102.09, "PBEsol": 102.1}, "shifts": [{"from": "free Si2Cl6's Si bonded to 3 Cl and Si", "eV": {"r²SCAN": -2.13, "RPBE": -2.24, "PBEsol": -2.14}, "initial-state_part_in_r²SCAN_eV": -0.32, "final-state_part_in_r²SCAN_eV": -1.81}], "in_r²SCAN": {"bader_charge_without_and_with_the_hole_e": [2.05, 1.3], "species'_gain_of_bader_electrons_with_the_hole": 0.73, "correction_for_the_hole's_images_already_included_eV": -0.08}}, {"line": "Cl 2p3/2", "atom": "Cl4", "which_is": "Cl in Cl5Si2, bonded to Si", "atoms_like_it_with_itself": 5, "bond_lengths_ang": {"Si": [2.05]}, "height_over_the_clean_face's_outermost_heavy_atom_ang": 3.5, "binding_energy_eV": {"r²SCAN": 199.77, "RPBE": 199.74, "PBEsol": 199.72}, "shifts": [{"from": "free Si2Cl6's Cl bonded to Si", "eV": {"r²SCAN": -1.86, "RPBE": -1.98, "PBEsol": -1.89}, "initial-state_part_in_r²SCAN_eV": -0.21, "final-state_part_in_r²SCAN_eV": -1.65}], "in_r²SCAN": {"bader_charge_without_and_with_the_hole_e": [-0.75, -0.04], "species'_gain_of_bader_electrons_with_the_hole": 0.57, "range_of_the_like_atoms'_initial-state_shifts_from_this_one_eV": [-0.12, 0.24], "correction_for_the_hole's_images_already_included_eV": -0.13}}, {"line": "Ni 2p3/2", "atom": "Ni5", "which_is": "surface Ni bonded to 6 Al and 4 Ni, and to Cl of the species", "atoms_like_it_with_itself": 2, "bond_lengths_ang": {"Al": [2.38, 2.42, 2.45, 2.51, 2.52, 2.6], "Ni": [2.78, 2.78, 2.86, 2.87], "species Cl": [2.46]}, "height_over_the_clean_face's_outermost_heavy_atom_ang": -0.2, "binding_energy_eV": {"r²SCAN": 852.48, "RPBE": 852.47, "PBEsol": 852.48}, "shifts": [{"from": "the substrate's own line", "eV": {"r²SCAN": -0.4, "RPBE": -0.4, "PBEsol": -0.39}, "initial-state_part_in_r²SCAN_eV": -0.35, "final-state_part_in_r²SCAN_eV": -0.05}], "in_r²SCAN": {"bader_charge_without_and_with_the_hole_e": [-1.39, -0.61], "correction_for_the_hole's_images_already_included_eV": 0.0}}, {"line": "Al 2p3/2", "atom": "Al6", "which_is": "surface Al bonded to 6 Ni and 4 Al, and to Cl of the species", "atoms_like_it_with_itself": 1, "bond_lengths_ang": {"Ni": [2.43, 2.43, 2.48, 2.49, 2.57, 2.6], "Al": [2.83, 2.89, 2.94, 2.97], "species Cl": [2.32]}, "height_over_the_clean_face's_outermost_heavy_atom_ang": 0.0, "binding_energy_eV": {"r²SCAN": 72.95, "RPBE": 72.98, "PBEsol": 72.96}, "shifts": [{"from": "the substrate's own line", "eV": {"r²SCAN": 0.53, "RPBE": 0.5, "PBEsol": 0.5}, "initial-state_part_in_r²SCAN_eV": 0.63, "final-state_part_in_r²SCAN_eV": -0.1}], "in_r²SCAN": {"bader_charge_without_and_with_the_hole_e": [1.77, 0.32], "correction_for_the_hole's_images_already_included_eV": 0.0}}, {"line": "Ni 2p3/2", "atom": "Ni7", "which_is": "surface Ni bonded to 6 Al and 4 Ni, and to Si of the species", "atoms_like_it_with_itself": 1, "bond_lengths_ang": {"Al": [2.43, 2.47, 2.48, 2.5, 2.5, 2.51], "Ni": [2.81, 2.82, 2.86, 2.95], "species Si": [2.18]}, "height_over_the_clean_face's_outermost_heavy_atom_ang": -0.1, "binding_energy_eV": {"r²SCAN": 853.54, "RPBE": 853.47, "PBEsol": 853.43}, "shifts": [{"from": "the substrate's own line", "eV": {"r²SCAN": 0.66, "RPBE": 0.59, "PBEsol": 0.56}, "initial-state_part_in_r²SCAN_eV": 0.63, "final-state_part_in_r²SCAN_eV": 0.03}], "in_r²SCAN": {"bader_charge_without_and_with_the_hole_e": [-1.89, -1.09], "correction_for_the_hole's_images_already_included_eV": 0.0}}], "agreement_of_the_functionals": {"shifts_whose_sign_they_agree_on": 7, "shifts_whose_sign_they_disagree_on": 0, "their_mean_span": "0.10 eV, or 6% of the shifts' mean size"}, "clean_face's_top_atoms'_binding_energies_in_r²SCAN_eV": ["Al bonded to 6 Ni and 4 Al, 0.0 Å deep: 72.25", "Ni bonded to 6 Al and 4 Ni, 0.2 Å deep: 852.50", "Al bonded to 8 Ni and 6 Al, 2.1 Å deep: 72.27", "Ni bonded to 8 Al and 6 Ni, 2.1 Å deep: 852.83"], "structure": {"about": "In Å, with z along the outward normal. The atoms with lines are numbered, and the rest of the species and the slab's nearest atoms follow.", "cell_ang": [[11.43, 0.0, 0.0], [-5.715, 8.082, 0.0], [0.0, 0.0, 22.0]], "atoms": ["Si1 0.00 0.00 0.00", "Cl2 1.82 -3.53 -0.38", "Si3 1.70 0.44 1.58", "Cl4 3.28 -0.85 1.45", "Ni5 0.35 -4.13 -2.26", "Al6 1.81 -1.98 -2.11", "Ni7 0.33 -0.06 -2.15", "Cl 2.42 2.34 1.24", "Cl 0.97 0.37 3.48", "Cl -0.99 -1.62 0.93", "Cl -1.24 1.69 0.60", "Al -1.06 -4.10 -4.18", "Ni 3.22 -4.13 -2.26", "Al 1.79 -4.10 -4.20", "Ni 3.28 -0.06 -2.30", "Al -1.07 -6.12 -2.08", "Al -1.06 -0.07 -4.19", "Ni 0.37 -2.07 -4.12", "Al -1.07 1.98 -2.01", "Ni 3.22 -2.09 -4.17", "Al 1.79 -0.05 -4.18", "Al 1.82 1.96 -2.11", "Al -1.12 -2.10 -2.11", "Al 1.77 -6.20 -2.17", "Ni 0.36 -6.11 -4.21", "Ni 0.35 1.93 -4.15", "Ni -2.52 -0.08 -2.32", "Ni -2.51 -4.11 -2.29", "Al 4.70 -2.09 -2.12"]}, "run_times": ["the ground state of a slab in VASP, in PBEsol and then RPBE and then r²SCAN (72 atoms): 1,396 s on 16 vCPUs (AMD EPYC).", "a core hole of a slab in VASP, in PBEsol and then RPBE and then r²SCAN, 7 runs (72 atoms): 863 to 1,596 s each on 16 vCPUs (AMD EPYC, Intel Xeon)."]}